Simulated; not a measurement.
{"formula": "FePd5As", "space_group": "P4/mmm", "property": "altermagnetism and spin splitting", "method": {"name": "r²SCAN", "program": "dft", "known_error": "Its classing of a given order agreed with a second analysis for all 137 antiferromagnets in our tests, so it is as sure as the calculated order and structure."}, "notes": ["The remaining notes are on the crystal's structure and ground state.", "r²SCAN can give a metal moments that are too large, or that the real one lacks, and can choose the wrong order."], "structure": {"cell": {"a": 3.936, "c": 6.92}, "sites": [["Fe", "1a", 0, 0, 0], ["Pd", "1c", 0.5, 0.5, 0], ["Pd", "4i", 0, 0.5, 0.2772], ["As", "1d", 0.5, 0.5, 0.5]], "relaxed_in": "r²SCAN", "starting_structure": "a calculated one from the Open Quantum Materials Database"}, "values": {"is_altermagnet": false, "largest_spin_moment_within_a_sphere_μB": 3.66}, "ground_state": {"method": "r²SCAN", "program": "dft", "energy_above_hull_meV_per_atom": 0, "magnetic_order": "antiferromagnetic"}, "notes_on_the_results": {"notes": ["In the calculated order, spins are parallel out to 5.57 Å, and opposed in all of the Fe–Fe pairs at 6.92 Å and in none at 7.87 Å. The real crystal's pattern can be another.", "It isn't an altermagnet, since a translation takes one spin's atoms to the other's, which makes the two spins' bands the same at every k-point. None of the orders that were searched is one."]}}